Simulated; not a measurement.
{"series": "Selective deposition: Co(iPr-amd)₂ [bis(N,N'-diisopropylacetamidinato)cobalt], after aniline, on two surfaces. The first is each member in turn, and the second is amorphous SiO₂ with 4.1 OH per nm²", "what_changes": "the first surface", "about": "These values are gathered from the members' own records, and the series may have further members that aren't given here. A pair of members is compared in the methods that have both. The methods disagree on it if two put it in opposite orders, each by more than any stated margin, and it's otherwise too close to tell if one is within that margin. Signs are counted likewise. A percentage is null where the mean size is within the margin. Agreement between methods doesn't show that they're right.", "quantities": [{"quantity": "the inhibitor's binding energy on the first clean surface less that on the second, in eV, which is negative where the first binds it more strongly", "methods_and_checks": ["Plane-wave PAW DFT, on periodic slabs. Learned potentials quenched any glass and proposed the poses and paths, and r²SCAN+rVV10 refined the lowest, so it gives the structures, bond lengths and charges. The other functionals' energies are single points on those structures, with hybrids only where the slab has a gap. A lower pose or path may exist, and only a few sorts of first reaction were searched. This method's transition states missed our check against measurements: r²SCAN+rVV10 put 18 of 19, mostly of small molecules on silicon and metals, lower against the gas than experiments do, and was off by 0.38 eV on average (76% of their mean size, or 3.7 decades in a rate at 250 °C), and rev-vdW-DF2 by 0.30 eV (59%). A second check judged r²SCAN+rVV10's mean errors by pass marks that we fixed beforehand. Its measurements are mostly of small molecules, and its desorptions mostly of weakly bound ones, near 200 K. The 55 free-energy barriers to desorption from metals were 22% off, mostly too high, which passes, but is no better than guessing one value for all (rev-vdW-DF2 was 30% off, mostly too low, and misses). Without Au and Ag r²SCAN+rVV10's error is 32%, which would miss. The 31 on bare oxides and graphite were 18% off, which passes (rev-vdW-DF2 was 29% off, and misses). The 20 prefactors of desorption were 1.5 decades off, mostly too high, which only just passes, but is no better than guessing one value for all. The 16 free-energy barriers to a first reaction on metals were 26% off, mostly too low, which misses (rev-vdW-DF2 was 26% off, mostly too low, and misses). The 14 free-energy barriers to a layer's decomposition on metals were 51% off, mostly too high, which misses, and is no better than guessing one value for all (rev-vdW-DF2 was 50% off, and misses). The worst was four times too high, in a perfect layer that left its fragments no free site, and 3 more layers gave no value. The 10 chances that a precursor reacts at a collision were 4.2 decades off, too high in 8, which misses, and is no better than guessing one value for all (rev-vdW-DF2 was 4.0 decades off, too high in 8, and misses). About half of those references are our estimates from the dose that saturates a face, whereas the calculation is for its best site. The 12 chances that H₂ or CH₄ reacts at a collision with a metal were 1.6 decades off, too high in 12, which passes (rev-vdW-DF2 was 1.0 decades off, too high in 10, and passes). The 43 full layers' densities were 27% off, which misses. On metals the outcome was right for 42 of 43 molecules that react on heating, and 18 of 27 that leave whole, which misses. Another 5 of its slowest cases hadn't ended. No rate was checked for a precursor of Mo, Ru or Hf, on a native oxide, or for any precursor on a layer. These are calculated steps on ideal slabs, and no forecast of whether or where a film grows, even where the methods agree. A rule that we built on such steps called 22 of 50 published cases of selective deposition rightly (44%), where always saying “no selectivity” gets 25."], "members": [{"member": "bare Cu(111)", "r²SCAN+rVV10": -0.05, "rev-vdW-DF2": 0.17, "optB88-vdW": 0.34}, {"member": "bare Ru(0001)", "r²SCAN+rVV10": -2.34, "rev-vdW-DF2": -2.0, "optB88-vdW": -1.44}, {"member": "bare TiN(100)", "r²SCAN+rVV10": -0.22, "rev-vdW-DF2": -0.13, "optB88-vdW": -0.01}], "agreement": {"margin": 0.05, "all methods": {"on_each_member's_sign": {"agree": 1, "disagree": 0, "too_close_to_tell": 2}, "on_each_pair's_order": {"agree": 3, "disagree": 0}}, "rev-vdW-DF2 against r²SCAN+rVV10": {"on_each_member's_sign": {"agree": 2, "disagree": 0, "too_close_to_tell": 1}, "on_each_pair's_order": {"agree": 3, "disagree": 0}, "mean_difference": 0.217, "mean_absolute_difference_as_percent_of_the_mean_size": 24.9, "mean_absolute_difference_in_changes_between_members_as_percent_of_their_mean_size": 10.9}, "optB88-vdW against r²SCAN+rVV10": {"on_each_member's_sign": {"agree": 1, "disagree": 0, "too_close_to_tell": 2}, "on_each_pair's_order": {"agree": 3, "disagree": 0}, "mean_difference": 0.5, "mean_absolute_difference_as_percent_of_the_mean_size": 57.5, "mean_absolute_difference_in_changes_between_members_as_percent_of_their_mean_size": 30.1}}}]}